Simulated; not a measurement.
{"formula": "Tb5O4(SeO3)2Cl3", "space_group": "C2/m", "property": "infrared spectrum", "method": {"name": "r²SCAN, from the harmonic vibrations at Γ and the Born charges", "program": "our DFT code", "known_error": "In our tests of r²SCAN on 200 measured infrared and Raman lines of 41 crystals, half of the frequencies were within 1.6% and nine in ten within 7%, soft ones worst, but no intensity was compared with a measurement; none of those tests used our PAW files with 4f in the core."}, "notes": ["By symmetry, the optical modes are 16Ag + 11Bg, seen in Raman spectra alone; and 12Au + 18Bu, seen in infrared spectra alone.", "Only a few kinds of bond are examined in naming a mode's motion, so it may also stretch others.", "The lines are at their harmonic, transverse frequencies. Stability away from Γ wasn't calculated. Intensities are areas, averaged over directions and for a mole of the formula as it's written. A relative one has the largest as 100, and is null where symmetry forbids the line. Brackets give the direction of the field that is absorbed. Only the main shares of the kinetic energy are given.", "The remaining notes are on the crystal's structure and ground state.", "Tb is calculated as trivalent, with its 4f electrons held in the core, so their moment and levels are left out. Its PAW file is pslibrary's, regenerated with an added f projector that was set by agreement with VASP.", "Tb's filled 4f level can really lie above the anions' bands, and narrow the gap greatly.", "The gap in r²SCAN is usually too narrow, unless a real 4f level lies inside it."], "values": {"infrared_active_lines": 30, "strongest_line_cm-1": 345, "its_intensity_km_per_mol": 2125, "total_intensity_km_per_mol": 12281, "highest_polar_longitudinal_frequency_cm-1": 946, "lines": [{"frequency_cm-1": 47, "symmetry": "Au (∥ b)", "relative_intensity": 14, "raman_active": false, "kinetic_energy": "Cl 35%, O 32%, Tb 25%"}, {"frequency_cm-1": 53, "symmetry": "Bg", "relative_intensity": null, "raman_active": true, "kinetic_energy": "Cl 35%, O 33%, Se 25%"}, {"frequency_cm-1": 76, "symmetry": "Ag", "relative_intensity": null, "raman_active": true, "kinetic_energy": "Tb 52%, Se 21%"}, {"frequency_cm-1": 80, "symmetry": "Bu (⊥ b)", "relative_intensity": 3, "raman_active": false, "kinetic_energy": "Cl 88%"}, {"frequency_cm-1": 88, "symmetry": "Bg", "relative_intensity": null, "raman_active": true, "kinetic_energy": "Tb 68%"}, {"frequency_cm-1": 99, "symmetry": "Bu (⊥ b)", "relative_intensity": 0, "raman_active": false, "kinetic_energy": "Tb 71%"}, {"frequency_cm-1": 102, "symmetry": "Au (∥ b)", "relative_intensity": 2, "raman_active": false, "kinetic_energy": "Tb 73%, Cl 15%"}, {"frequency_cm-1": 108, "symmetry": "Bu (⊥ b)", "relative_intensity": 4, "raman_active": false, "kinetic_energy": "Tb 59%, Cl 25%"}, {"frequency_cm-1": 108, "symmetry": "Ag", "relative_intensity": null, "raman_active": true, "kinetic_energy": "Tb 52%, O 32%"}, {"frequency_cm-1": 117, "symmetry": "Au (∥ b)", "relative_intensity": 0, "raman_active": false, "kinetic_energy": "Cl 86%"}, {"frequency_cm-1": 123, "symmetry": "Ag", "relative_intensity": null, "raman_active": true, "kinetic_energy": "Tb 66%, Cl 25%"}, {"frequency_cm-1": 127, "symmetry": "Bu (⊥ b)", "relative_intensity": 2, "raman_active": false, "kinetic_energy": "Tb 90%"}, {"frequency_cm-1": 133, "symmetry": "Ag", "relative_intensity": null, "raman_active": true, "kinetic_energy": "Tb 76%"}, {"frequency_cm-1": 137, "symmetry": "Au (∥ b)", "relative_intensity": 0, "raman_active": false, "kinetic_energy": "Tb 58%, Se 26%"}, {"frequency_cm-1": 138, "symmetry": "Bu (⊥ b)", "relative_intensity": 4, "raman_active": false, "kinetic_energy": "Cl 57%, Tb 30%"}, {"frequency_cm-1": 142, "symmetry": "Ag", "relative_intensity": null, "raman_active": true, "kinetic_energy": "Cl 40%, Se 23%, Tb 22%"}, {"frequency_cm-1": 151, "symmetry": "Bu (⊥ b)", "relative_intensity": 3, "raman_active": false, "kinetic_energy": "O 44%, Tb 34%, Cl 16%"}, {"frequency_cm-1": 154, "symmetry": "Au (∥ b)", "relative_intensity": 2, "raman_active": false, "kinetic_energy": "Tb 60%, O 25%"}, {"frequency_cm-1": 155, "symmetry": "Bg", "relative_intensity": null, "raman_active": true, "kinetic_energy": "Se 39%, O 32%, Tb 24%"}, {"frequency_cm-1": 162, "symmetry": "Bg", "relative_intensity": null, "raman_active": true, "kinetic_energy": "Tb 85%"}, {"frequency_cm-1": 170, "symmetry": "Ag", "relative_intensity": null, "raman_active": true, "kinetic_energy": "Tb 49%, Cl 41%"}, {"frequency_cm-1": 180, "symmetry": "Bu (⊥ b)", "relative_intensity": 24, "raman_active": false, "kinetic_energy": "Cl 68%, Tb 17%"}, {"frequency_cm-1": 186, "symmetry": "Au (∥ b)", "relative_intensity": 1, "raman_active": false, "kinetic_energy": "O 45%, Cl 45%"}, {"frequency_cm-1": 199, "symmetry": "Bu (⊥ b)", "relative_intensity": 0, "raman_active": false, "kinetic_energy": "Tb 61%, Cl 26%"}, {"frequency_cm-1": 199, "symmetry": "Bg", "relative_intensity": null, "raman_active": true, "kinetic_energy": "O 56%, Cl 32%"}, {"frequency_cm-1": 199, "symmetry": "Ag", "relative_intensity": null, "raman_active": true, "kinetic_energy": "O 54%, Se 30%"}, {"frequency_cm-1": 207, "symmetry": "Bu (⊥ b)", "relative_intensity": 1, "raman_active": false, "kinetic_energy": "Cl 62%, Tb 24%"}, {"frequency_cm-1": 220, "symmetry": "Ag", "relative_intensity": null, "raman_active": true, "kinetic_energy": "Cl 47%, Tb 34%, Se 16%"}, {"frequency_cm-1": 224, "symmetry": "Bu (⊥ b)", "relative_intensity": 12, "raman_active": false, "kinetic_energy": "Tb 44%, Se 36%"}, {"frequency_cm-1": 226, "symmetry": "Ag", "relative_intensity": null, "raman_active": true, "kinetic_energy": "Tb 43%, Se 38%, O 15%"}, {"frequency_cm-1": 237, "symmetry": "Bu (⊥ b)", "relative_intensity": 15, "raman_active": false, "kinetic_energy": "Se 32%, O 31%, Cl 22%"}, {"frequency_cm-1": 258, "symmetry": "Au (∥ b)", "relative_intensity": 4, "raman_active": false, "kinetic_energy": "O 92%", "motion": "turns SeO₃ groups"}, {"frequency_cm-1": 266, "symmetry": "Bg", "relative_intensity": null, "raman_active": true, "kinetic_energy": "O 95%", "motion": "turns SeO₃ groups"}, {"frequency_cm-1": 317, "symmetry": "Au (∥ b)", "relative_intensity": 25, "raman_active": false, "kinetic_energy": "O 96%", "motion": "stretches Tb–O"}, {"frequency_cm-1": 338, "symmetry": "Au (∥ b)", "relative_intensity": 68, "raman_active": false, "kinetic_energy": "O 93%", "motion": "stretches Tb–O"}, {"frequency_cm-1": 344, "symmetry": "Bg", "relative_intensity": null, "raman_active": true, "kinetic_energy": "O 96%", "motion": "stretches Tb–O"}, {"frequency_cm-1": 345, "symmetry": "Bu (⊥ b)", "relative_intensity": 100, "raman_active": false, "kinetic_energy": "O 87%", "motion": "stretches Tb–O"}, {"frequency_cm-1": 368, "symmetry": "Au (∥ b)", "relative_intensity": 18, "raman_active": false, "kinetic_energy": "O 93%", "motion": "stretches Tb–O"}, {"frequency_cm-1": 380, "symmetry": "Bg", "relative_intensity": null, "raman_active": true, "kinetic_energy": "O 92%", "motion": "stretches Tb–O"}, {"frequency_cm-1": 402, "symmetry": "Ag", "relative_intensity": null, "raman_active": true, "kinetic_energy": "O 90%", "motion": "bends SeO₃ groups"}, {"frequency_cm-1": 416, "symmetry": "Bg", "relative_intensity": null, "raman_active": true, "kinetic_energy": "O 97%", "motion": "bends SeO₃ groups"}, {"frequency_cm-1": 416, "symmetry": "Ag", "relative_intensity": null, "raman_active": true, "kinetic_energy": "O 89%", "motion": "stretches Tb–O"}, {"frequency_cm-1": 418, "symmetry": "Bu (⊥ b)", "relative_intensity": 7, "raman_active": false, "kinetic_energy": "O 92%", "motion": "bends SeO₃ groups"}, {"frequency_cm-1": 428, "symmetry": "Au (∥ b)", "relative_intensity": 0, "raman_active": false, "kinetic_energy": "O 95%", "motion": "bends SeO₃ groups"}, {"frequency_cm-1": 455, "symmetry": "Bg", "relative_intensity": null, "raman_active": true, "kinetic_energy": "O 98%", "motion": "stretches Tb–O"}, {"frequency_cm-1": 470, "symmetry": "Bu (⊥ b)", "relative_intensity": 45, "raman_active": false, "kinetic_energy": "O 82%", "motion": "bends SeO₃ groups"}, {"frequency_cm-1": 494, "symmetry": "Ag", "relative_intensity": null, "raman_active": true, "kinetic_energy": "O 92%", "motion": "bends SeO₃ groups"}, {"frequency_cm-1": 518, "symmetry": "Bu (⊥ b)", "relative_intensity": 34, "raman_active": false, "kinetic_energy": "O 93%", "motion": "stretches Tb–O"}, {"frequency_cm-1": 560, "symmetry": "Ag", "relative_intensity": null, "raman_active": true, "kinetic_energy": "O 97%", "motion": "stretches Tb–O"}, {"frequency_cm-1": 579, "symmetry": "Ag", "relative_intensity": null, "raman_active": true, "kinetic_energy": "O 99%", "motion": "stretches Tb–O"}, {"frequency_cm-1": 585, "symmetry": "Bu (⊥ b)", "relative_intensity": 5, "raman_active": false, "kinetic_energy": "O 98%", "motion": "stretches Tb–O"}, {"frequency_cm-1": 622, "symmetry": "Au (∥ b)", "relative_intensity": 66, "raman_active": false, "kinetic_energy": "O 84%, Se 15%", "motion": "stretches Se–O antisymmetrically"}, {"frequency_cm-1": 625, "symmetry": "Bg", "relative_intensity": null, "raman_active": true, "kinetic_energy": "O 85%, Se 15%", "motion": "stretches Se–O antisymmetrically"}, {"frequency_cm-1": 700, "symmetry": "Bu (⊥ b)", "relative_intensity": 52, "raman_active": false, "kinetic_energy": "O 87%", "motion": "stretches Se–O"}, {"frequency_cm-1": 715, "symmetry": "Ag", "relative_intensity": null, "raman_active": true, "kinetic_energy": "O 86%", "motion": "stretches Se–O"}, {"frequency_cm-1": 906, "symmetry": "Bu (⊥ b)", "relative_intensity": 65, "raman_active": false, "kinetic_energy": "O 91%", "motion": "stretches Se–O"}, {"frequency_cm-1": 908, "symmetry": "Ag", "relative_intensity": null, "raman_active": true, "kinetic_energy": "O 90%", "motion": "stretches Se–O"}]}, "structure": {"cell": {"a": 12.186, "b": 5.455, "c": 9.811, "beta": 90.62}, "sites": [["Tb", "2a", 0, 0, 0], ["Tb", "4i", 0.2876, 0, 0.8961], ["Tb", "4i", 0.4012, 0, 0.235], ["Se", "4i", 0.0923, 0, 0.3159], ["Cl", "2d", 0, 0.5, 0.5], ["Cl", "4i", 0.1641, 0, 0.6497], ["O", "4i", 0.2257, 0, 0.2843], ["O", "8j", 0.0563, 0.2375, 0.2048], ["O", "8j", 0.1441, 0.2543, 0.9408]], "relaxed_in": "r²SCAN", "starting_structure": "a calculated one from the Materials Project"}, "ground_state": {"method": "r²SCAN", "program": "our DFT code", "energy_above_hull_meV_per_atom": 1, "magnetic_order_without_4f_moments": "none"}, "notes_on_the_results": {"notes": ["The Born charges, as means over directions and each element's atoms, are 3.84 for Tb, 3.15 for Se, −1.34 for Cl and −2.15 for O. A line's dipole needn't follow from the mean Born charges, since their principal values run from 2.94 to 4.66 for Tb, from 2.57 to 3.76 for Se, from −2.32 to −0.84 for Cl and from −3.82 to −0.86 for O."]}, "run_times": {"this_property": ["Our DFT code, r²SCAN DFPT Γ-point phonons, permittivity and Born charges with their ground state (20 atoms, 30 k-points): 9.3 min on 16 vCPUs (AMD EPYC)."]}}